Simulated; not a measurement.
{"formula": "CuSe", "space_group": "F-43m", "property": "relaxed structure and formation energy", "method": {"name": "r²SCAN", "program": "dft", "known_error": "On compounds other than oxides and halides in our tests, it missed measured formation enthalpies by 0.06 eV per atom and volumes by 1.6% on average. Its competing phases and elements may have used any of our builds. Put on one zero, their energies agreed within 0.13 meV per atom in nine of ten, but about one magnetic run in fifty ended in another state."}, "notes": ["A learned potential took the relaxation's first steps, and DFT finished it. No distortion of lower symmetry was looked for, except any that an order of spins or orbitals brings, so the crystal may be unstable against one.", "The hull is built from a list of measured and predicted phases of these elements, in the same method. Most of those were relaxed by a learned potential and then loosely by DFT, which in a few left the potential's cell as it was.", "In our tests the cohesive energies of 22 transition metals missed by 0.4 eV per atom on average, and a compound carries its elements' errors in proportion.", "The states at the Fermi level are averaged over about 0.1 eV.", "The formation energy is relative to fcc Cu and trigonal Se."], "values": {"formation_energy_eV_per_atom": -0.188, "energy_above_hull_meV_per_atom": 15, "cohesive_energy_eV_per_atom": 3.4, "band_gap_eV": 0.0, "states_at_fermi_level_per_eV_per_atom": 0.81, "unenhanced_sommerfeld_coefficient_mJ_per_K2_per_mol_of_atoms": 1.91, "density_g_per_cm3": 5.88, "volume_Å3_per_atom": 20.13, "magnetic_order": "none", "dimensions_of_bonding": 3, "is_polar": false, "nearest_neighbours_Å": {"Cu–Se": 2.36}, "neighbours": {"Cu": "4 Se at 2.36 Å [CuSe₄ tetrahedron]", "Se": "4 Cu at 2.36 Å"}, "shortest_distances_of_other_pairs_Å": {"Cu–Cu": 3.85}, "lowest_mixture_of_other_formulas": [{"formula": "Cu9Se10", "space_group": "P3m1", "share_of_atoms": 0.792, "formation_energy_eV_per_atom": -0.18, "structure_is_from": "our own calculations"}, {"formula": "Cu3Se2", "space_group": "P-42_1m", "share_of_atoms": 0.208, "formation_energy_eV_per_atom": -0.191, "structure_is_from": "the Materials Project"}], "energy_above_that_mixture_meV_per_atom": -6}, "measured": ["Measured on CuSe (P63/mmc): cohesive energy 603 kJ/mol, or 3.12 eV per atom (heats of formation).", "Measured on CuSe (P63/mmc): cohesive energy 3.12 eV per atom (heats of formation).", "Measured on CuSe (P63/mmc): cohesive energy 603 kJ/mol (heats of formation).", "Measured on CuSe (klockmannite, P63/mmc): density 6.122 g/cm³ (298 K, X-ray density).", "Measured on CuSe (klockmannite, P63/mmc): density 5.99 g/cm³ (natural mineral).", "Measured on CuSe (P63/mmc): formation enthalpy -39.6 kJ/mol (at 298 K, by calorimetry).", "Measured on CuSe (P63/mmc): volume 19.31 Å³/atom (diffraction)."], "structure": {"cell": {"a": 5.44}, "sites": [["Cu", "4a", 0, 0, 0], ["Se", "4c", 0.25, 0.25, 0.25]], "relaxed_in": "r²SCAN", "before_relaxation": {"source": "a calculated one from the Alexandria database", "space_group": "F-43m", "cell": {"a": 5.498}, "sites": [["Cu", "4a", 0, 0, 0], ["Se", "4c", 0.25, 0.25, 0.25]]}}, "notes_on_the_results": {"notes": ["Through its 4 Se, Cu shares corners with 12 Cu (Cu–Se–Cu 109°).", "The crystal lies 15 meV per atom above another structure of this formula, one from our own calculations in space group P-3m1. That structure has a formation energy of −0.203 eV per atom and 19.7 Å³ per atom, and is listed with 8 atoms in its primitive cell. On its own mesh of k-points, that structure's gap is zero in r²SCAN.", "Another structure of this formula, one from the Materials Project in space group Cmcm, lies 4 meV per atom above the crystal, which counts as a tie, and its volume is about 2% smaller.", "The relaxed crystal is itself among the listed phases, one built by analogy with a form of CuS.", "No lower state came from starting with parallel or opposed spins."]}, "run_times": {"relaxation_and_ground_state": ["The learned potential PET-MAD, first guess at the structure, which DFT may not use (2 atoms): 16 s on 4 vCPUs (AMD EPYC).", "r²SCAN single point, 8 runs: from 5 s (2 atoms, 11×11×11 k-mesh, light settings) to 18 s (4 atoms, 864 k-points, spin-polarised, light settings) on 4 vCPUs (Intel Xeon), summing to 78 s.", "r²SCAN relaxation, 2 runs (2 atoms, 4 steps): 15 s (13×13×13 k-mesh) and 16 s (17×17×17 k-mesh) on 4 vCPUs (Intel Xeon).", "r²SCAN single point with band energies (2 atoms, 10×10×10 k-mesh, bands at 177 k-points): 12 s on 4 vCPUs (Intel Xeon).", "Together these used 9.1 vCPU-minutes."]}}